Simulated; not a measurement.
{"formula": "Ba3PdAu", "space_group": "C2/m", "property": "relaxed structure and formation energy", "method": {"name": "r²SCAN", "program": "dft", "known_error": "On alloys and other crystals with few anions or none in our tests, it missed measured formation enthalpies by 0.05 eV per atom and volumes by 1.5% on average. Its competing phases and elements may have used any of our builds. Put on one zero, their energies agreed within 0.13 meV per atom in nine of ten, but about one magnetic run in fifty ended in another state."}, "notes": ["The values with spin–orbit coupling rest on a further run, with no atom moved. All the others leave it out.", "The hull is built from a list of measured and predicted phases of these elements, in the same method. Most of those were relaxed by a learned potential and then loosely by DFT, which in a few left the potential's cell as it was.", "In our tests the cohesive energies of 22 transition metals missed by 0.4 eV per atom on average, and a compound carries its elements' errors in proportion.", "The states at the Fermi level are averaged over about 0.1 eV.", "A label such as Ba1 counts that element's sites, in the structure's order.", "The formation energy is relative to bcc Ba, fcc Pd (ferromagnetic in r²SCAN, unlike the real metal; the moments lower that metal by about 10 meV per Pd atom) and fcc Au.", "Our list of phases has no other structure of this formula, so none was compared."], "caution": "Some of these results are doubtful; see the notes after them.", "values": {"formation_energy_eV_per_atom": -0.559, "energy_above_hull_meV_per_atom": 28, "cohesive_energy_eV_per_atom": 3.29, "band_gap_eV": 0.0, "states_at_fermi_level_per_eV_per_atom": 0.64, "unenhanced_sommerfeld_coefficient_mJ_per_K2_per_mol_of_atoms": 1.51, "density_g_per_cm3": 6.56, "volume_Å3_per_atom": 36.23, "magnetic_order": "none", "formation_energy_with_spin_orbit_eV_per_atom": -0.557, "band_gap_with_spin_orbit_eV": 0.0, "states_at_fermi_level_with_spin_orbit_per_eV_per_atom": 0.58, "dimensions_of_bonding": 3, "is_polar": false, "nearest_neighbours_Å": {"Ba–Pd": 3.24, "Ba–Au": 3.36}, "neighbours": {"Ba1": "2 Pd at 3.24 and 3.41 Å, 3 Au (2 at 3.36 and 1 at 3.52 Å) and 6 Ba at 3.86 to 3.99 Å", "Ba2": "3 Pd (1 at 3.32 and 2 at 3.38 Å), 3 Au (2 at 3.43 and 1 at 3.50 Å) and 6 Ba at 3.81 to 3.99 Å", "Ba3": "3 Pd (2 at 3.31 and 1 at 3.55 Å), 2 Au at 3.40 and 3.41 Å and 6 Ba at 3.81 to 4.07 Å", "Pd": "8 Ba at 3.24 to 3.55 Å", "Au": "8 Ba at 3.36 to 3.52 Å"}, "lowest_mixture_of_other_formulas": [{"formula": "Ba2Pd", "space_group": "R3m", "share_of_atoms": 0.6, "formation_energy_eV_per_atom": -0.452, "structure_is_from": "OQMD"}, {"formula": "BaAu", "space_group": "Pnma", "share_of_atoms": 0.4, "formation_energy_eV_per_atom": -0.789, "structure_is_from": "the Materials Project"}], "energy_above_that_mixture_meV_per_atom": 28}, "structure": {"cell": {"a": 16.823, "b": 5.498, "c": 9.483, "beta": 124.3}, "sites": [["Ba", "4i", 0.0859, 0, 0.4258], ["Ba", "4i", 0.2459, 0, 0.2364], ["Ba", "4i", 0.4151, 0, 0.0896], ["Pd", "4i", 0.1595, 0, 0.824], ["Au", "4i", 0.3394, 0, 0.6725]], "relaxed_in": "r²SCAN", "before_relaxation": {"source": "a calculated one from the Alexandria database", "space_group": "C2/m", "cell": {"a": 17.771, "b": 5.1, "c": 10.342, "beta": 120.14}, "sites": [["Ba", "4i", 0.0466, 0, 0.3722], ["Ba", "4i", 0.2679, 0, 0.3311], ["Ba", "4i", 0.3707, 0, 0.0449], ["Pd", "4i", 0.1585, 0, 0.773], ["Au", "4i", 0.3728, 0, 0.7143]]}}, "notes_on_the_results": {"notes": ["DFT reaches this structure both by itself and after a learned potential has taken the relaxation's first steps. No distortion of lower symmetry was looked for, except any that an order of spins or orbitals brings, so the crystal may be unstable against one.", "The crystal's relaxation moved far from the starting structure.", "No lower state came from starting with parallel spins."]}, "run_times": {"relaxation_and_ground_state": ["The learned potential PET-MAD, first guess at the structure, which DFT may not use (10 atoms): 14 s on 4 vCPUs (AMD EPYC).", "r²SCAN single point, 3 runs (10 atoms): from 14 s (108 k-points, light settings) to 57 s (36 k-points, spin-polarised) on 4 vCPUs (AMD EPYC), summing to 1.8 min.", "r²SCAN single point, 2 runs (10 atoms, 108 k-points, spin-polarised, light settings): 14 to 15 s each on 16 vCPUs (AMD EPYC).", "r²SCAN relaxation, 4 runs (10 atoms): from 9 s (45 k-points, 3 steps) to 18 s (270 k-points, 3 steps) on 16 vCPUs (AMD EPYC), summing to 55 s.", "r²SCAN single point with band energies (10 atoms, 135 k-points, bands at 164 k-points): 22 s on 16 vCPUs (AMD EPYC).", "r²SCAN single point with density of states (10 atoms, 72 k-points, 576-point k-mesh for the density of states): 12 s on 16 vCPUs (AMD EPYC).", "r²SCAN+SOC single point with density of states (10 atoms, 72 k-points, 576-point k-mesh for the density of states): 63 s on 16 vCPUs (AMD EPYC).", "Together these used 56 vCPU-minutes."]}}